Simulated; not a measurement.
{"formula": "SrAs", "space_group": "P-6m2", "property": "effective masses", "method": {"name": "r²SCAN+rVV10 without spin–orbit coupling or phonons, as the bare bands' conductivity masses, averaged over each edge's carriers at 300 K", "program": "The DFT code and BoltzTraP2 26.3.1"}, "notes": ["A carrier's mass is the harmonic mean over directions.", "The distance to the next band is the least at one k-point, among the states within 0.1 eV of the edge.", "Spin–orbit coupling splits a degenerate valence top, and can make the holes' density-of-states mass lighter."], "caution": "Some of these results are doubtful; see the notes after them.", "values": {"electron_mass_mₑ": 0.17, "electron_masses_by_direction_mₑ": {"in the ab plane": 0.8, "along c": 0.065}, "electron_density_of_states_mass_mₑ": 0.32, "effective_density_of_conduction_states_at_300_K_per_cm3": 4.6e+18, "conduction_bottom_at": "A", "distance_to_the_next_conduction_band_eV": 2.26, "hole_mass_mₑ": 0.67, "hole_masses_by_direction_mₑ": {"in the ab plane": 0.84, "along c": 0.48}, "hole_density_of_states_mass_mₑ": 1.1, "effective_density_of_valence_states_at_300_K_per_cm3": 2.7e+19, "valence_top_at": "Γ", "distance_to_the_next_valence_band_eV": 0.0}, "structure": {"cell": {"a": 4.836, "c": 6.056}, "sites": [["Sr", "1a", 0, 0, 0], ["Sr", "1d", "1/3", "2/3", 0.5], ["As", "2i", "2/3", "1/3", 0.2167]], "relaxed_in": "r²SCAN+rVV10", "starting_structure": "a calculated one from the Alexandria database"}, "ground_state": {"method": "r²SCAN+rVV10", "program": "dft", "energy_above_hull_meV_per_atom": 31, "magnetic_order": "none"}, "notes_on_the_results": {"notes": ["Two bands meet at the valence top, to within 5 meV.", "The gap of these bands, 0.19 eV, is well under HSE06's with spin–orbit coupling, 0.43, so a light band's mass is probably too light.", "The remaining notes are on the crystal's structure and ground state.", "The crystal lies 31 meV per atom above another structure of this formula, one from the Materials Project in space group P-62m.", "In r²SCAN+rVV10, a gap as narrow as this crystal's is often half the real one, or less."], "on_the_method": {"known_error": "These bands' gap is far from HSE06's, which our tests don't cover, and a light band's mass can then be off by a factor of two or more."}}, "run_times": {"this_property": ["r²SCAN+rVV10 single point with band energies, 4 runs (4 atoms, 245 k-points): from 9 s (bands at 48 k-points) to 13 s (bands at 234 k-points) on 4 vCPUs (AMD EPYC), summing to 47 s.", "r²SCAN+rVV10 single point with band energies, 2 runs (4 atoms, 245 k-points, bands at 320 k-points): 8 to 9 s each on 16 vCPUs (AMD EPYC).", "BoltzTraP2, band interpolation and Boltzmann transport (4 atoms, 3 bands, 651 irreducible k-points): 52 s on 4 vCPUs (AMD EPYC).", "Together these used 11 vCPU-minutes."]}}